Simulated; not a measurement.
{"film": "amorphous In–Ga–Zn oxide (In:Ga:Zn = 3:1:1)", "defect": "an oxygen vacancy", "method": "Plane-wave PAW DFT in VASP 6.6.1, with the potentials In_d, Ga_d_GW, Zn, O and H, at 450 eV, in a periodic amorphous cell of about 72 metal atoms, made self-consistent at the one k-point (¼, ¼, ¼). Each run begins with a rough one in PBEsol, which in a charged cell gives a BRMIX warning, as it starts from neutral atoms. Every run is a single point at a structure that r²SCAN relaxed in our DFT code, in a cell that a learned potential had quenched. A defect's structure is a minimum from a search about one site. It needn't be the lowest there, nor its charge the stable one. The cell has one defect for about 100 O, and a uniform background cancels any charge. Its O are matched to the perfect film's by the least movement, which also names any vacant site, and a distance from the defect is from the nearest of that site and its H. r²SCAN and LAK are meta-GGAs, and HSE06 is a screened hybrid. A shift is a core electron's binding energy, as XPS sees it, less its element's mean in the perfect cell. An initial-state shift has no hole, and is that of the depth of r²SCAN's 1s level, for the metals too. A shift with the hole comes from the cost in total energy of taking an electron from one atom's O 1s, In 3d, Ga 2p or Zn 2p shell and out of the cell, while the valence electrons relax, without spin, and the atoms and the other core electrons are held. That cost less the 1s level's depth is set against its mean over eight O, or two atoms of that metal, drawn at random from the perfect cell, and the difference is added to the initial-state shift. A defect's cell is aligned with the perfect one on the levels of the half of the atoms that lie furthest from the defect. The atoms described are any hydroxyl's O, the nearest metal to any H on metal and, where electrons are trapped, the nearby metal or pair of metals whose spheres gain most s electrons in r²SCAN. Beside an H, those must also match the metals that hold the electrons in our DFT code. If that leaves no O or no metal, the most changed one is added, which is that within 4 Å whose 1s level the defect moves most, up or down. In, Ga and Zn count as bonded to O within 2.65, 2.35 and 2.5 Å, and to H within 2.45, 2.2 and 2.25, and H to O within 1.3.", "film's_making": "The film is modelled by 8 cubic, periodic and stoichiometric cells of 168 atoms, with no surface and no hydrogen of their own. A learned potential cooled each from a melt, at 10 K/ps from 1,900 to 700 K, at no pressure. r²SCAN relaxed the cells to zero pressure, though a cube keeps a shear stress of about 1 GPa, and aged them: it put a vacancy (neutral, and +2) or a proton at each O, or a hydride beside each metal atom, relaxed, undid that and relaxed again, and kept any form that was over 0.04 eV lower with no O–O or metal–metal bond. A wider search can still find lower ones. A sputtered or ALD film isn't made so, and its structure may differ.", "known_errors": "An initial-state shift can have the wrong sign beside a defect: in our first 450 or so defects, r²SCAN's hole added 0.4 to 1.0 eV at a hydroxyl, and took 0.3 to 1.0 eV from a metal with trapped electrons, 0.2 ± 0.1 from a hydride's metal and 0.1 ± 0.2 from an O beside a vacancy. Beside a charged defect that was alone, with no free carriers, the shifts would be roughly 0.2 eV higher for each positive charge and lower for each negative one, which can be 100% of them, and that isn't added. The few drawn atoms leave the zero of the shifts with a hole unsure by about 0.04 eV, or 8% of a shift of 0.5 eV. In five defects' cells, a cutoff of 600 eV or four k-points moved r²SCAN's shifts by at most 0.01 eV, or 2% of their mean size. Between gases, such shifts were within about 5% of those of PySCF with all electrons, though each metal had only two or three gases. No larger cell was tried, and no second code has repeated a film.", "lab_check": "Against hydroxyls' measured O 1s shifts in eight crystalline hydroxides and oxyhydroxides, r²SCAN's were 14% (0.16 eV) off on average, mostly too small, which passes our bar of 25%. LAK's and HSE06's were 12% off. In amorphous InGaZnO₄, ZnGa₂O₄ and ZnAl₂O₄, seven separations of O 1s from a metal's line, less the same in that metal's own oxide, were 92% (0.23 eV) off in r²SCAN, which misses that bar, though the sources themselves scatter by 0.1 to 0.3 eV. The shifts of metal–metal bonds in GaSe and InSe had the right sign and were 33% too small, but are too few for a test. No shift at a vacancy or a hydride was checked.", "series": "XPS shifts: oxygen vacancies in amorphous In–Ga–Zn oxide (In:Ga:Zn = 3:1:1)", "cell": {"name": "cell 6, site 71", "atoms_with_no_defect": "In42 Ga14 Zn14 O98", "side_Å": 13.04, "film's_density_g/cm³": 6.27}, "charge": "+2", "metals_about_the_vacant_site_in_the_perfect_film": "In2GaZn", "atoms_within_4_Å_of_the_defect_or_described_below,_by_their_numbers_in_this_cell,_xyz_in_Å": "the vacant site: 0.00 0.00 0.00; O 140: 0.66 0.77 1.39; Zn 63: 0.61 -1.88 -1.11; O 72: -1.03 -0.32 -2.22; In 27: -1.49 -1.15 1.65; O 120: -0.94 -2.40 0.04; In 0: 2.11 1.72 0.33; O 112: -2.83 -0.01 0.42; Ga 42: -2.50 0.29 -1.36; O 94: 1.73 -0.59 -2.21; O 110: 0.93 2.50 -1.25; In 21: 0.49 1.08 -2.86; O 139: 0.39 -2.03 2.35; Zn 69: -0.63 1.79 2.52; In 23: 1.85 -0.50 2.61; O 100: -2.14 2.11 -1.69; O 133: -1.39 0.23 3.20; O 144: 1.91 -3.07 -0.10; O 146: 3.39 -0.52 1.24; In 24: -1.05 3.54 -0.61; O 74: -1.52 3.12 1.43", "atoms": [{"line": "O 1s of atom 72", "is": "the most changed O within 4 Å", "neighbours_(and_how_many_O_each_metal_has)": "Ga at 1.81 Å (4 O), Zn at 1.99 Å (4 O), In at 2.17 Å (5 O)", "from_the_defect_Å": 2.47, "in_the_perfect_film": "Ga at 1.83 Å (4 O), Zn at 1.93 Å (4 O), In at 2.16 Å (5 O)", "moved_from_there_Å": 0.56, "initial-state_shift_in_r²SCAN_eV": 0.26, "of_which_the_change_from_the_perfect_film_eV": 0.43, "shift_with_the_hole_eV": {"r²SCAN": 0.33, "LAK": 0.33, "HSE06": 0.33}}, {"line": "Ga 2p of atom 42", "is": "the most changed metal within 4 Å", "neighbours": "O at 1.81, 1.83, 1.89 and 1.91 Å; nearest metal Ga at 2.63 Å", "from_the_defect_Å": 2.86, "in_the_perfect_film": "O at 1.82, 1.83, 1.85 and 1.86 Å; nearest metal In at 2.86 Å", "moved_from_there_Å": 1.03, "initial-state_shift_in_r²SCAN_eV": 0.23, "of_which_the_change_from_the_perfect_film_eV": 0.49, "shift_with_the_hole_eV": {"r²SCAN": 0.21, "LAK": 0.23, "HSE06": 0.22}}], "other_atoms_within_4_Å": {"columns": "the atom (and its neighbours), its distance from the defect in Å, its initial-state shift in r²SCAN, and the change in that from the perfect film, in eV", "rows": ["O 140 (In2Zn, was In3Zn) 1.72 0.17 0.28", "Zn 63 (4 O, was 5 O) 2.27 0.27 0.22", "In 27 (5 O, was 6 O) 2.50 -0.06 0.24", "O 120 (In3Zn) 2.58 0.33 0.27", "In 0 (4 O, was 5 O) 2.74 0.27 0.03", "O 112 (InGa2) 2.86 0.22 0.37", "O 94 (In3Zn) 2.87 0.28 0.17", "O 110 (In4) 2.95 0.70 0.20", "In 21 (5 O) 3.10 0.53 0.07", "O 139 (In4) 3.13 0.14 0.03", "Zn 69 (4 O) 3.15 -0.32 0.18", "In 23 (5 O) 3.23 -0.02 0.03", "O 100 (InGa2) 3.45 0.26 0.24", "O 133 (In2Zn) 3.50 -0.43 0.16", "O 144 (In3Zn) 3.61 -0.07 -0.03", "O 146 (In3) 3.65 -0.17 -0.04", "In 24 (6 O) 3.74 0.18 0.38", "O 74 (In2Zn2) 3.75 0.37 0.30"]}, "initial-state_shifts_in_r²SCAN_of_the_cell's_97_O": {"mean_change_from_the_perfect_film_of_the_12_within_4_Å_eV": 0.2, "greatest_eV": {"here": 0.96, "at_the_same_sites_in_the_perfect_film": 0.77}, "number_over_+0.8_eV": {"here": 1, "at_the_same_sites_in_the_perfect_film": 0}}, "rough_addition_to_the_shifts_beside_the_defect_if_it_were_alone,_with_no_background_or_free_carriers,_as_a_point_charge_in_the_film's_calculated_static_permittivity_eV": 0.37, "mean_seconds_for_one_hole_on_16_vCPUs,_with_the_last_two_starting_from_r²SCAN's_orbitals": {"the start in PBEsol": 218, "r²SCAN": 323, "LAK": 472, "HSE06": 2138}, "run_times": ["r²SCAN ground state, with core levels and field gradients, in VASP, 2 runs (167 to 168 atoms): 640 to 889 s each on 16 vCPUs (AMD EPYC, Intel Xeon).", "single points with a core hole in r²SCAN, then LAK, then HSE06, in VASP, 2 runs (167 atoms): 2,809 to 3,495 s each on 16 vCPUs (Intel Xeon).", "LAK ground state, with core levels and field gradients, in VASP (167 atoms): 1,160 s on 16 vCPUs (AMD EPYC).", "HSE06 ground state, with core levels and field gradients, in VASP (167 atoms): 3,746 s on 16 vCPUs (Intel Xeon)."]}